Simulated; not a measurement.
{"formula": "MgZrAgSn", "space_group": "Pmmm", "property": "Bader charges", "method": {"name": "r²SCAN, with Bader's analysis of the density", "program": "our DFT code", "known_error": "In our tests on over 100 crystals, our DFT code's and VASP's mean charges of an element differed by 0.01 e in the median, and by about 0.3 e at most, in perchlorates, where our DFT code's match a calculation with all the electrons."}, "notes": ["A Bader charge is not an oxidation state: in a salt it's usually smaller, and in an alloy it also counts how the atoms share the space.", "Our own script averages the atoms' charges, and gives any maximum of the density on a bond between two like atoms of a non-metal or metalloid to those atoms.", "Electrons between the atoms, as in an electride, count as an atom's unless the density has a maximum there.", "The values leave out spin–orbit coupling."], "structure": {"cell": {"a": 4.152, "b": 4.238, "c": 4.649}, "sites": [["Mg", "1a", 0, 0, 0], ["Zr", "1g", 0, 0.5, 0.5], ["Ag", "1f", 0.5, 0.5, 0], ["Sn", "1d", 0.5, 0, 0.5]], "relaxed_in": "r²SCAN", "starting_structure": "a calculated one from the Alexandria database"}, "values": {"mean_charges_e": {"Mg": 1.5, "Zr": 1.08, "Ag": -1.25, "Sn": -1.33}, "mean_basin_volumes_Å3": {"Mg": 6.7, "Zr": 18.1, "Ag": 26.6, "Sn": 30.4}}, "ground_state": {"method": "r²SCAN", "program": "our DFT code", "energy_above_hull_meV_per_atom": 88, "magnetic_order": "none"}, "run_times": {"this_property": ["Our DFT code, r²SCAN single point with Bader charges (4 atoms, 2,420 k-points): 22 s on 4 vCPUs (AMD EPYC)."]}}